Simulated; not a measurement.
{"what": "the Al 2p and O 1s XPS lines at a defect", "defect": "a vacancy of O", "place": "5.2 Å into the amorphous Al₂O₃ from interface 1, amorphous In₃GaZn₂O₈ under amorphous Al₂O₃", "stack": "amorphous Al₂O₃ on amorphous In₃GaZn₂O₈", "series": ["XPS lines: the O vacancy in a stack of amorphous Al₂O₃ on amorphous In₃GaZn₂O₈, by its depth at interface 1, amorphous In₃GaZn₂O₈ under amorphous Al₂O₃"], "model": "The clean cell has 270 atoms and is 11.0 × 11.0 Å in the plane. It repeats 15 Å of amorphous In₃GaZn₂O₈ and 12 Å of amorphous Al₂O₃, with no vacuum. The periodic stack has 15 Å of amorphous In₃GaZn₂O₈ and 12 Å of amorphous Al₂O₃, with two abrupt interfaces and no hydrogen. Both glasses were melted and quenched together, with walls to keep their cations from mixing, on the learned potential NEP89, and then annealed on the learned potential PET-MAD, while a restraint kept the layers from polarising along the normal. This one was chosen from 8 that r²SCAN relaxed, by their energies, gaps, built-in fields and odd coordinations. It was quenched as InGaZnO₄, and In then replaced half of the Ga, evenly in depth and on the sites with more neighbours. r²SCAN aged it by keeping whichever of 882 local disturbances lowered it, and relaxed its atoms and its period at a fixed area. The glass rearranged on that replacement, with atoms moving by up to 2.1 Å, so a site may have other neighbours than in the InGaZnO₄ stack. It is one model of many possible local structures.", "method": "XPS binding energies by ΔSCF in VASP 6.6.1, with plane waves to 420 eV and PAW potentials, in the screened hybrid HSE06, the meta-GGA r²SCAN and the GGA PBEsol, each self-consistent. A binding energy is the total energy with one core electron taken from one atom, less the ground state's, with the atoms held. The valence electrons relax about the hole. The hole is spherical and has no spin, and the other core electrons are frozen, so there are no multiplets, spin–orbit splittings, satellites or widths. The structures were relaxed beforehand in our DFT code's HSE06. The runs have the one k-point (¼, ¼, ¼). The electron leaves the cell, and the hole's periodic images are removed by this study's own solution of Komsa and Pasquarello's model, with the layers' calculated optical permittivities. That leaves a lone hole at its nearest interface, with the thick layer on each side going on for ever, and with any layer of under 8.5 Å between them as it is. No layer has free carriers. The defect has the lowest form that a search found near its site, from starts that were built by rule or proposed by learned potentials. It's named as it was built, and its bonds show what it became. Only a few of the added and near atoms have a hole. Most near ones were picked for a bond to an added atom or for the largest change of their potential in our DFT code, so they aren't typical. Each charge has the spin that a search for lower electronic states found in our DFT code, and keeps it with the hole. Of the charges that stayed at the defect, those given are up to three that HSE06 has lowest as the Fermi level crosses the upper half of the gap of amorphous In₃GaZn₂O₈, with the one at its top, and the neutral one of a bare O vacancy. None under −4 was tried, and those over +4 only for some impurities and added protons. The defect's own images are removed by that model too, with static permittivities, and its cell is lined up with the clean stack at the far atoms. The PAW files are Al_GW, Ga_d, In_d, O and Zn. VASP's warning from BRMIX comes once, as a charged cell's run starts from neutral atoms' densities, and is harmless there. Where mixing didn't settle, a run went on by direct minimisation, and any error from FEXCP is that first try's.", "known_errors": "Against measurements, this study's HSE06 values (r²SCAN's at metals) were off on average by 0.32 eV (28.4%) in 55 shifts of atoms at interfaces or defects (with the right sign in 50 of the 51 of 0.3 eV or more), 0.33 eV (12.1%) in 16 shifts between layers (with the right sign in 16 of the 16 of 0.3 eV or more) and 0.42 eV (42% of a typical shift of 1 eV) in 38 lines counted from another element's or from a metal's Fermi level. Our marks are 25% with nine right signs in ten for each of the first two groups, and 0.5 eV for the third. By those, the first misses. Without GeO₂'s values, whose miss led us to change Ge's PAW file, the first group was 0.29 eV (26.6%) off, and the first misses. 49 more measured values have no calculated one. A measured peak's assignment to a bonding is itself often inferred, and some were measured on another shell, as Ga's and Ge's 3d. Of the shifts in the first two groups, O's 12 were 0.50 eV (32.1%) off. As a test of the frozen core, HSE06's shifts between gas molecules were set against all-electron ΔSCF in PySCF: Al 2p was, on average over 2 shifts, 0.15 eV (12%) off; O 1s was, on average over 15 shifts, 0.02 eV (1%) off. In r²SCAN, a cell of twice the area moved six shifts in three clean stacks by up to 0.04 eV (4% of a shift of 1 eV), and a 4 × 4 mesh of k-points by up to 0.01. A shift between two layers includes this model's interface dipole. Its error can only be judged from the band offsets, which have the functional's own error too. Over this study's defects the size checks average 0.02, 0.03 and 0.07 eV at charges 0, ±1 and ±2 (about 9, 3 and 6% of the initial-state changes), though far-reaching forms have none. At ±3 and ±4, where few have one, the correction for the defect's images averages 0.4 eV (25%). No higher charge has one, so those are the least sure. ", "notes": ["With the defect in charge +2, 8 bonds beyond the defect's own atoms have formed or broken, so the changes include a rearrangement of the stack."], "conventions": "A shift is positive where the binding energy is higher, and counts from a layer's mean line in the clean stack: Al 2p and O 1s from that of the amorphous Al₂O₃ and O 1s from that of the amorphous In₃GaZn₂O₈. A mean line is that of the layer's regular inner atoms, with their mean initial state and the mean screening of up to three of them. A shift's initial-state part is that of the core's Kohn–Sham level in the ground state, and its final-state part is the rest, which comes from how the hole is screened. Where both layers have an element, each atom's shift counts from the layer in which it lies. No shift between the two layers is given, since this model's interface dipole is probably far from a real stack's. Each binding energy is calculated as a difference from the same line in a gas, and put on an absolute scale by the measured Al 2p at 79.33 eV in Al(C₅H₇O₂)₃ (as given in Schaaf, Lawrence Berkeley Laboratory preprint LBL-4176, 1975, on an old scale that is probably about 0.2 eV low) and O 1s at 539.9 eV in H₂O (as given in Huang, J. Chem. Theory Comput., 20, 7990, 2024). A shift uses no measured value. The valence edge of amorphous In₃GaZn₂O₈ is its bulk's, at the layer's middle in the clean stack, in each functional's own bands, and a crystal's includes spin–orbit coupling. Its distance from this cell's last filled level is our DFT code's, with r²SCAN's for PBEsol. A measurement from the Fermi level is higher by that level's height over the edge. An IAO charge is an atom's charge in our DFT code's intrinsic atomic orbitals, in HSE06, without the hole. Atoms keep their numbers in the clean stack. A depth counts from the plane that divides two layers, which an interface's own atoms can lie on either side of. Interface 1 is amorphous In₃GaZn₂O₈ under amorphous Al₂O₃. Interface 2 is amorphous In₃GaZn₂O₈ over amorphous Al₂O₃. Added atoms follow the last. A change is an atom's binding energy with the defect, less its own in the clean stack. Places in Å count from the defect's centre, with z across the layers. In the model of the images the defect is three Gaussian charges of either sign, at that centre and 4 Å above and below it, which add up to its own and are fitted to the far atoms' levels. A size check is what a cell of twice the area, relaxed again, would add to a line's initial-state part, going by the potential at that atom in our DFT code's HSE06. The values don't include it.", "mean_lines_of_the_clean_stack": [{"line": "O 1s", "layer": "amorphous In₃GaZn₂O₈", "inner_atoms": 47, "of_which_a_hole_counts_in_the_mean": 3, "shift_eV": "the zero", "O 1s binding energy from the valence edge of amorphous In₃GaZn₂O₈, eV": {"HSE06": 527.79, "r²SCAN": 528.61, "PBEsol": 528.94}, "standard_deviation_of_their_initial_state_shifts_in_PBEsol_eV": 0.36, "slope_of_the_layer's_initial_state_shifts_along_z_in_PBEsol_eV_per_nm": 0.07, "part of the line that is screening by the other layers, in the continuum model, eV": 0.03}, {"line": "Al 2p", "layer": "amorphous Al₂O₃", "inner_atoms": 25, "of_which_a_hole_counts_in_the_mean": 3, "shift_eV": "the zero", "Al 2p binding energy on a scale that puts the mean O 1s line of the amorphous Al₂O₃ at 531 eV, eV": {"HSE06": 74.49, "r²SCAN": 74.42, "PBEsol": 74.34}, "standard_deviation_of_their_initial_state_shifts_in_PBEsol_eV": 0.36, "slope_of_the_layer's_initial_state_shifts_along_z_in_PBEsol_eV_per_nm": 0.36, "part of the line that is screening by the other layers, in the continuum model, eV": -0.06}, {"line": "O 1s", "layer": "amorphous Al₂O₃", "inner_atoms": 37, "of_which_a_hole_counts_in_the_mean": 3, "shift_eV": "the zero", "standard_deviation_of_their_initial_state_shifts_in_PBEsol_eV": 0.4, "slope_of_the_layer's_initial_state_shifts_along_z_in_PBEsol_eV_per_nm": 0.36, "part of the line that is screening by the other layers, in the continuum model, eV": -0.06}], "the_same_atoms_in_the_clean_stack": [{"atom": "Al174", "place": "5.1 Å into the amorphous Al₂O₃ from interface 1", "bonds_angstrom": {"O196": 1.745, "O217": 1.791, "O270": 1.829, "O98": 1.867, "O79": 2.085}, "iao_charge": 1.34, "Al 2p shift, eV": {"HSE06": -0.2, "r²SCAN": -0.18, "PBEsol": -0.18}, "parts_of_PBEsol's_shift_eV": {"initial_state": -0.24, "final_state": 0.06}}, {"atom": "O217", "place": "5.3 Å into the amorphous Al₂O₃ from interface 2", "bonds_angstrom": {"Al174": 1.791, "Al151": 1.816, "Al161": 1.822}, "bond_angles_degrees": [107, 115, 138], "iao_charge": -0.89, "O 1s shift, eV": {"HSE06": 0.04, "r²SCAN": 0.04, "PBEsol": 0.04}, "parts_of_PBEsol's_shift_eV": {"initial_state": 0.01, "final_state": 0.03}}], "with_the_defect": [{"charge": "+2", "net_spin_moment_mu_B": 0, "place": "5.2 Å into the amorphous Al₂O₃ from interface 1", "new_bonds_angstrom": {"Ga11–O264": 2.17, "Zn44–O104": 2.09, "O73–Al151": 1.92, "O134–Al171": 1.96}, "broken_bonds_angstrom": {"Zn44–O264": 3.01, "O134–Al179": 2.92, "Al151–O233": 2.76, "Al171–O205": 3.3}, "atoms_with_a_hole": [{"atom": "Al174", "which": "2.1 Å from the defect's centre", "place": "5.1 Å into the amorphous Al₂O₃ from interface 1", "bonds_angstrom": {"O196": 1.726, "O270": 1.747, "O217": 1.777, "O98": 1.847}, "iao_charge": 1.36, "Al 2p shift, eV": {"HSE06": 0.78, "r²SCAN": 0.76, "PBEsol": 0.75}, "parts_of_PBEsol's_shift_eV": {"initial_state": 0.65, "final_state": 0.1}, "change_eV": {"HSE06": 0.97, "r²SCAN": 0.94, "PBEsol": 0.93}, "parts_of_PBEsol's_change_eV": {"initial_state": 0.89, "final_state": 0.04}, "size_check_eV": 0.02}, {"atom": "O217", "which": "2.2 Å from the defect's centre", "place": "5.3 Å into the amorphous Al₂O₃ from interface 2", "bonds_angstrom": {"Al174": 1.777, "Al161": 1.785, "Al151": 1.944}, "bond_angles_degrees": [110, 111, 138], "iao_charge": -0.88, "O 1s shift, eV": {"HSE06": 1.29, "r²SCAN": 1.28, "PBEsol": 1.2}, "parts_of_PBEsol's_shift_eV": {"initial_state": 1.25, "final_state": -0.05}, "change_eV": {"HSE06": 1.25, "r²SCAN": 1.24, "PBEsol": 1.17}, "parts_of_PBEsol's_change_eV": {"initial_state": 1.24, "final_state": -0.07}, "size_check_eV": 0.0}], "near_atoms_angstrom": {"O205": [0.21, -1.4, -0.73], "Al154": [-0.2, -0.25, -1.93], "Al156": [2.1, 0.04, -0.04], "O196": [1.31, 1.65, -0.01], "Al174": [-0.34, 2.1, -0.19], "O217": [-1.44, 1.33, 0.98], "Al161": [-1.62, -0.26, 1.77], "O98": [-0.81, 1.49, -1.87], "O71": [-1.67, -1.94, 1.23], "O212": [2.3, -0.26, 1.69], "O210": [1.4, 0.22, -2.52], "O244": [-0.39, 0.01, 3.04], "O228": [2.8, -1.34, -0.95], "O215": [-1.61, -0.66, -2.86], "Al183": [0.37, -3.15, -1.1], "Al165": [1.29, -0.69, 3.11], "O239": [3.63, 0.9, -0.47]}, "PBEsol's initial-state changes of the near atoms' lines, with no hole, eV": {"O205 1s": 0.94, "Al154 2p": 0.59, "Al156 2p": 0.79, "O196 1s": 1.25, "Al174 2p": 0.89, "O217 1s": 1.24, "Al161 2p": 0.64, "O98 1s": 1.1, "O71 1s": 0.71, "O212 1s": 0.86, "O210 1s": 0.86, "O228 1s": 0.44, "O215 1s": 0.66, "Al183 2p": 0.62, "Al165 2p": 0.67, "O239 1s": 0.97}}, {"charge": "0", "net_spin_moment_mu_B": 0, "place": "5.2 Å into the amorphous Al₂O₃ from interface 1", "atoms_with_a_hole": [{"atom": "Al174", "which": "2.1 Å from the defect's centre", "place": "5.0 Å into the amorphous Al₂O₃ from interface 1", "bonds_angstrom": {"O196": 1.739, "O217": 1.792, "O270": 1.813, "O98": 1.836}, "iao_charge": 1.26, "Al 2p shift, eV": {"HSE06": -0.41, "r²SCAN": -0.42, "PBEsol": -0.38}, "parts_of_PBEsol's_shift_eV": {"initial_state": -0.14, "final_state": -0.24}, "change_eV": {"HSE06": -0.21, "r²SCAN": -0.23, "PBEsol": -0.19}, "parts_of_PBEsol's_change_eV": {"initial_state": 0.1, "final_state": -0.29}, "size_check_eV": 0.0}, {"atom": "O217", "which": "2.5 Å from the defect's centre", "place": "5.3 Å into the amorphous Al₂O₃ from interface 2", "bonds_angstrom": {"Al174": 1.792, "Al161": 1.814, "Al151": 1.851}, "bond_angles_degrees": [112, 115, 133], "iao_charge": -0.88, "O 1s shift, eV": {"HSE06": 0.03, "r²SCAN": 0.02, "PBEsol": 0.0}, "parts_of_PBEsol's_shift_eV": {"initial_state": 0.36, "final_state": -0.36}, "change_eV": {"HSE06": -0.01, "r²SCAN": -0.02, "PBEsol": -0.03}, "parts_of_PBEsol's_change_eV": {"initial_state": 0.35, "final_state": -0.38}, "size_check_eV": 0.0}], "near_atoms_angstrom": {"Al154": [-0.21, -0.33, -1.59], "Al156": [1.95, 0.28, 0.03], "Al161": [-1.48, -0.11, 1.52], "Al174": [-0.3, 2.1, -0.21], "O217": [-1.55, 1.63, 0.99], "O196": [1.4, 2.03, 0.16], "O98": [-0.87, 1.71, -1.91], "O71": [-1.59, -1.89, 1.11], "O210": [1.42, 0.39, -2.33], "O205": [0.57, -1.89, -2.03], "O212": [2.31, -0.12, 1.73], "O244": [-0.36, 0.09, 2.97], "O228": [2.75, -1.27, -0.71], "O215": [-1.71, -0.57, -2.62], "Al165": [1.3, -0.64, 3.09], "Al171": [2.28, -1.2, -2.5], "O239": [3.55, 1.01, -0.44]}, "PBEsol's initial-state changes of the near atoms' lines, with no hole, eV": {"Al154 2p": -0.09, "Al156 2p": 0.04, "Al161 2p": 0.16, "Al174 2p": 0.1, "O217 1s": 0.35, "O196 1s": 0.31, "O98 1s": -0.01, "O71 1s": 0.2, "O210 1s": -0.04, "O205 1s": 0.02, "O212 1s": 0.11, "O244 1s": 0.11, "O228 1s": 0.07, "O215 1s": -0.07, "Al165 2p": 0.1, "Al171 2p": 0.0, "O239 1s": 0.1}}], "agreement_of_the_functionals_on_the_changes": {"margin": 0.1, "all methods": {"on_each_atom's_sign": {"agree": 3, "disagree": 0, "too_close_to_tell": 1}, "on_each_pair's_order": {"agree": 6, "disagree": 0}}, "r²SCAN against HSE06": {"on_each_atom's_sign": {"agree": 3, "disagree": 0, "too_close_to_tell": 1}, "on_each_pair's_order": {"agree": 6, "disagree": 0}, "mean_difference": -0.0175, "mean_absolute_difference_as_percent_of_the_mean_size": 2.9, "mean_absolute_difference_in_changes_between_atoms_as_percent_of_their_mean_size": 1.3}, "PBEsol against HSE06": {"on_each_atom's_sign": {"agree": 3, "disagree": 0, "too_close_to_tell": 1}, "on_each_pair's_order": {"agree": 6, "disagree": 0}, "mean_difference": -0.03, "mean_absolute_difference_as_percent_of_the_mean_size": 6.6, "mean_absolute_difference_in_changes_between_atoms_as_percent_of_their_mean_size": 6.0}}, "median minutes for one hole on 32 CPUs, with each functional starting from the last one's orbitals": {"PBEsol": 5.5, "r²SCAN": 5.5, "HSE06": 57.0}, "run_times": ["single points of the ground state in VASP, in PBEsol, then r²SCAN, then HSE06, 3 runs (269 to 270 atoms): 4,861 to 6,033 s each on 32 vCPUs (AMD EPYC, Intel Xeon).", "single points with a core hole in VASP, in PBEsol, then r²SCAN, then HSE06, 14 runs (269 to 270 atoms): 2,311 to 4,992 s each on 32 vCPUs (AMD EPYC, Intel Xeon)."]}